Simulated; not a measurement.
{"formula": "FeRu3Si2", "space_group": "P4/mmm", "property": "optical response and colour of a metal", "method": {"name": "r²SCAN", "program": "dft", "known_error": "In our tests on 21 metals, its reflectance near 633 nm missed the measured one by 4 percentage points in the median, but by 19 to 28 in copper, TiN and AuAl₂, and in an earlier test by 38 in VN."}, "notes": ["The spectrum is that of independent particles, without local fields or spin–orbit coupling. The free electrons' damping isn't calculated, but taken as 0.1 eV. The transitions between bands are smeared by 0.1 eV, and their lifetimes, which would smooth peaks and dips, are left out.", "A reflectance is a flat surface's at normal incidence, and the colour is that of its mirror reflection in daylight. They and ε are means over polarisations. The film is free-standing and has that mean ε, and the sunlight is AM1.5G. The sphere is far smaller than the wavelength, and a value for a range is a mean over photon energy. The dip is the lowest clear local minimum from 390 to 750 nm, and its place is only rough.", "These are the figures of the magnetic order that is given, and can change much with that order. The plasma energy and colour can be far off if the moments are false.", "The lowest plasmon is taken as the first energy at which ε₁ rises through zero with an ε₂ under 2, or under 5 if that zero is sharp.", "The remaining notes are on the crystal's structure and ground state.", "r²SCAN puts the magnetic metals Cr, Fe and Co too low in energy beside many of their compounds, so one that has been made can seem unstable, most of all where that element is among its competing phases.", "r²SCAN can give a metal moments that are too large, or that the real one lacks, and can choose the wrong order."], "structure": {"cell": {"a": 2.929, "c": 8.822}, "sites": [["Fe", "1a", 0, 0, 0], ["Ru", "1d", 0.5, 0.5, 0.5], ["Ru", "2h", 0.5, 0.5, 0.1773], ["Si", "2g", 0, 0, 0.3315]], "relaxed_in": "r²SCAN", "starting_structure": "a calculated one from the Alexandria database"}, "values": {"unscreened_plasma_energy_of_free_electrons_eV": 5.02, "least_unscreened_plasma_energy_over_polarisations_eV": 2.0, "polarisation_of_plasmon_and_onset": "across c", "lowest_plasmon_eV": null, "interband_onset_eV": null, "reflectance_percent": {"450 nm": 49, "550 nm": 52, "633 nm": 49, "650 nm": 49}, "permittivity_at_633_nm": {"ε1": 8.8, "ε2": 20}, "dip_in_reflectance": {"wavelength_nm": 400, "reflectance_percent": 48}, "interband_ε2": {"0.5 eV": 22, "0.75 eV": 15, "1 eV": 14, "1.25 eV": 15, "1.5 eV": 20, "2 eV": 20, "3 eV": 18, "5 eV": 8.6}, "colour_CIELAB": {"L*": 76, "a*": -2, "b*": 2, "C*": 3}, "sunlight_absorbed_by_an_opaque_piece_percent": 45, "daylight_through_a_10_nm_film_percent": 21, "width_of_hyperbolic_range_eV": 0.4, "absorption_of_a_small_sphere_in_water_um2_per_um3": {"400 to 700 nm": 11, "700 to 1350 nm": 6.2}, "mean_interband_ε2_from_800_to_2500_nm": 16}, "ground_state": {"method": "r²SCAN", "program": "dft", "energy_above_hull_meV_per_atom": 57, "magnetic_order": "antiferromagnetic"}, "notes_on_the_results": {"notes": ["The free electrons' plasma energy is 5.02 eV (6.0 across c and 2.0 along c). The plasmon is given for light polarised across c, where the crystal conducts best. That polarisation's ε₁ first rises through zero at 1.37 eV, but with an ε₂ of 11 that is too damped to count as a plasmon. That polarisation has no plasmon up to 24 eV.", "Up to 8 eV, the mean ε₂ of the transitions between bands has a local peak of 23 at 1.6 eV. For light polarised across c, the ε₂ of the transitions between bands is already over 1 at 0.3 eV, the lowest energy that is looked at, so no onset is given.", "At 633 nm, by axis, ε is 9.8 + 16i across c and 6.6 + 28i along c. Depending on the polarisation, it reflects 45% across c and 56% along c, a contrast of 11 points.", "Between 0.5 and 5 eV, a small sphere of it in water absorbs with its most prominent peak at 1.32 eV, where its cross-section for each volume is 9.0 μm² per μm³ and ε is −2.1 + 11i for the polarisation that absorbs most. By 5 eV that cross-section has risen further, to 61. The sphere's plasmon needs ε₁ near −3.5 and a small ε₂.", "From 0.69 eV to 1.09 eV the crystal is hyperbolic: ε₁ is negative for one polarisation and positive for another, and in both larger in size than ε₂. The loss matters least at 0.89 eV, where ε is −28 + 20i across c and 25 + 18i along c. Its lower end is set by the positive ε₁, and just beyond it ε is 19 + 20i along c. Its upper end is set by the negative ε₁, and just beyond it ε is −13 + 13i across c."]}, "run_times": {"this_property": ["r²SCAN single point with independent-particle optics (12 atoms, 576 k-points, 288-point k-mesh for the optics, 163 bands, k·p interpolation between the k-points, spin-polarised): 99 s on 16 vCPUs (AMD EPYC)."]}}